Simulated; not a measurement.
{"formula": "W2FeB2", "space_group": "P4/mbm", "property": "surface energy and work function", "of": {"face": "(1 1 0)", "terminations": ["W, with 2 Fe at 0.59 Å beneath it as cut", "B, with W2B2 at 0.91 Å beneath it as cut"]}, "method": {"name": "r²SCAN on a slab", "program": "dft", "known_error": "In our r²SCAN tests on four faces of Fe and Ni, work functions were 0.25 to 1.0 eV too low, and Fe's mean surface energy matched measurement; other magnets' are untested."}, "notes": ["The slab was started in the crystal's magnetic order, and no other was tried at the face.", "The surface stress is rough: in our test on one face of a metal, it went from 0.8 to 1.9 N/m with the mesh and the thickness.", "The moments are sizes, for each element's outermost atoms, however deep those lie. Each is within a sphere whose radius is about 0.4 of its atom's shortest bond, so a change in that bond at the face changes the value by that alone.", "The slab's two sides differ, so its energy and stress are their means, and any pair of numbers is in the order of the terminations.", "The slab is bare and stoichiometric. A learned potential (PET-OMat) chose its cut and starting positions, from which r²SCAN relaxed it, with its middle held. A reconstruction may have been missed, and no other thickness was tried.", "The values leave out spin–orbit coupling.", "The remaining notes are on the crystal's structure and ground state.", "r²SCAN can give a metal moments that are too large, or that the real one lacks, and can choose the wrong order."], "values": {"mean_surface_energy_J_per_m2": 3.52, "work_function_eV": [4.64, 5.05], "mean_tensile_surface_stress_averaged_over_directions_N_per_m": 3.8, "outer_atoms_move_out_from_slab_middle_A": [{"W": -0.2}, {"B": -0.18}], "moment_within_spheres_of_topmost_atoms_μB": [{"Fe": 2.79}, {"Fe": 2.26}], "their_moment_within_spheres_in_the_crystal_μB": [{"Fe": 2.39}, {"Fe": 2.39}]}, "structure": {"cell": {"a": 5.785, "c": 3.143}, "sites": [["W", "4g", 0.1781, 0.6781, 0], ["Fe", "2b", 0, 0, 0.5], ["B", "4h", 0.3883, 0.8883, 0.5]], "relaxed_in": "r²SCAN", "starting_structure": "a calculated one from the Materials Project", "slab": {"atoms": 60, "thickness_A": 12.3, "surface_cell": {"a": 6.29, "b": 8.18, "gamma": 90.0}}}, "ground_state": {"method": "r²SCAN", "program": "dft", "energy_above_hull_meV_per_atom": 0, "magnetic_order": "antiferromagnetic"}, "notes_on_the_results": {"notes": ["The cut breaks 23.3 W–B (2.33 Å), 19.4 W–W (2.91 to 3.01 Å), 15.6 Fe–B (2.34 Å) and 15.6 W–Fe (2.65 Å) bonds per nm², for the two new faces together.", "Another cut of this face gives 3.5 J/m², as the mean of its two sides."]}, "run_times": {"this_property": ["The learned potential PET-OMat, first guess at the structure, which DFT may not use (20 atoms): 8 s on 4 vCPUs (AMD EPYC).", "The learned potential PET-OMat, screening and relaxations of candidate slabs, 4 runs: from 45 s (at most 96 atoms, 1 face) to 3.0 min (at most 140 atoms, 5 faces) on 16 vCPUs (AMD EPYC), summing to 7.9 min.", "r²SCAN relaxation in a fixed cell, 5 runs (spin-polarised, cell with vacuum, 6 steps): from 2.1 min (40 atoms, 42 k-points) to 6.3 min (80 atoms, 25 k-points) on 16 vCPUs (AMD EPYC), summing to 19 min.", "r²SCAN single point, 9 runs (spin-polarised): from 48 s (20 atoms, 1,080 k-points) to 5.4 min (80 atoms, 49 k-points, cell with vacuum) on 16 vCPUs (AMD EPYC), summing to 22 min.", "Together these used 13 vCPU-hours.", "These runs were for 5 cuts of its faces together."]}}